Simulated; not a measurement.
{"formula": "Ag5VO4F2", "space_group": "Amm2", "property": "Seebeck coefficient against doping and temperature", "of": {"carriers": "holes"}, "method": {"name": "Boltzmann equation at a constant relaxation time, on r²SCAN's bands with spin–orbit coupling", "program": "The DFT code and BoltzTraP2 26.3.1", "known_error": "In our only tests with gaps over 1 eV in r²SCAN, on three oxides and TiCoSb, whose gaps reach 2.2 eV, it fell short of all 14 measured coefficients, typically by a third."}, "notes": ["BoltzTraP2 interpolated the bands from 192 k-points that symmetry leaves distinct, and misses further points near the edges by about 1 meV.", "Each mass is that of one parabolic band with as many holes and the same conductivity or Seebeck coefficient. Those are of the holes alone, and count the undoped crystal's own among them.", "While one sign of carrier conducts, the coefficient depends on how the relaxation time changes with energy, and not on its length. The second set of values has scattering in proportion to the density of states, which in doped crystals missed measurements by more, nearly always falling short, and sometimes had the wrong sign.", "The highest power factor is sought among the dopings of 10¹⁷ to 10²¹ per cm³ that give the coefficient the carriers' own sign, and leave the Fermi level within 0.5 eV of the gap.", "Doping only moves the Fermi level in the static crystal's bands, which is crude at 10²¹ per cm³. Phonon drag and polarons are left out, and whether the crystal can be so doped or so heated isn't calculated.", "The remaining notes are on the crystal's structure and ground state.", "r²SCAN puts Cu's and Ag's filled d levels too high, so such a compound's gap is typically 0.8 to 1.5 eV too narrow, and can close."], "caution": "Some of these results are doubtful; see the notes after them.", "structure": {"cell": {"a": 6.962, "b": 8.994, "c": 5.486}, "sites": [["Ag", "2a", 0, 0, 0], ["Ag", "8f", 0.2508, 0.1645, 0.3723], ["V", "2b", 0.5, 0, 0.8457], ["O", "4c", 0.3033, 0, 0.0364], ["O", "4e", 0.5, 0.1568, 0.6656], ["F", "4d", 0, 0.1875, 0.6635]], "relaxed_in": "r²SCAN", "starting_structure": "a calculated one from the Alexandria database"}, "values": {"net_doping_per_cm3": [1e+18, 1e+19, 1e+20, 1e+21], "seebeck_coefficient_microvolt_per_K": {"300 K": [685, 486, 288, 96], "600 K": [741, 544, 346, 150], "900 K": [127, 553, 378, 180]}, "seebeck_coefficient_with_scattering_by_density_of_states_microvolt_per_K": {"300 K": [678, 480, 281, 88], "600 K": [720, 528, 329, 127], "900 K": [-344, 464, 352, 150]}, "seebeck_coefficient_by_axis_microvolt_per_K": {"a": {"300 K": [689, 491, 292, 98], "600 K": [745, 548, 349, 153], "900 K": [247, 562, 381, 182]}, "b": {"300 K": [694, 496, 299, 122], "600 K": [772, 590, 393, 204], "900 K": [-516, 464, 442, 249]}, "c": {"300 K": [680, 482, 283, 92], "600 K": [736, 538, 340, 142], "900 K": [248, 552, 370, 171]}}, "conductivity_over_relaxation_time_1e18_per_ohm_m_s": {"300 K": [0.012, 0.12, 1.2, 12], "600 K": [0.011, 0.11, 1.1, 11], "900 K": [0.025, 0.1, 0.99, 9.3]}, "conductivity_over_relaxation_time_by_axis_1e18_per_ohm_m_s": {"a": {"300 K": [0.017, 0.17, 1.7, 17], "600 K": [0.016, 0.16, 1.6, 16], "900 K": [0.033, 0.15, 1.5, 14]}, "b": {"300 K": [0.00086, 0.0087, 0.087, 0.94], "600 K": [0.001, 0.01, 0.1, 1.1], "900 K": [0.012, 0.013, 0.12, 1.3]}, "c": {"300 K": [0.018, 0.18, 1.8, 17], "600 K": [0.016, 0.16, 1.6, 15], "900 K": [0.031, 0.14, 1.4, 13]}}, "undoped_seebeck_coefficient_microvolt_per_K": {"600 K": -234, "900 K": -216}, "undoped_seebeck_coefficient_with_scattering_by_density_of_states_microvolt_per_K": {"600 K": -707, "900 K": -516}, "undoped_seebeck_coefficient_by_axis_microvolt_per_K": {"a": {"600 K": -103, "900 K": -95}, "b": {"600 K": -867, "900 K": -612}, "c": {"600 K": -3, "900 K": -97}}, "undoped_conductivity_over_relaxation_time_1e18_per_ohm_m_s": {"600 K": 0.00064, "900 K": 0.027}, "undoped_conductivity_over_relaxation_time_by_axis_1e18_per_ohm_m_s": {"a": {"600 K": 0.0008, "900 K": 0.032}, "b": {"600 K": 0.00042, "900 K": 0.019}, "c": {"600 K": 0.0007, "900 K": 0.029}}, "undoped_carriers_of_each_sign_per_cm3": {"600 K": 2e+16, "900 K": 8.7e+17}, "fermi_level_below_the_valence_band_top_eV": {"300 K": [-0.15, -0.09, -0.03, 0.07], "600 K": [-0.34, -0.23, -0.1, 0.05], "900 K": [-0.52, -0.38, -0.19, 0.01]}, "conductivity_mass_in_electron_masses": {"300 K": [2.4, 2.4, 2.4, 2.4], "600 K": [2.5, 2.5, 2.5, 2.6], "900 K": [2.8, 2.8, 2.9, 3.0]}, "seebeck_mass_in_electron_masses": {"300 K": [4.4, 4.4, 4.3, 3.4], "600 K": [3.5, 3.4, 3.4, 3.0], "900 K": [3.0, 3.0, 2.9, 2.7]}, "highest_power_factor_over_relaxation_time_1e10_W_per_m_K2_s": {"300 K": 13, "600 K": 25, "900 K": 30}, "doping_at_that_power_factor_per_cm3": {"300 K": 4e+20, "600 K": 7e+20, "900 K": 1e+21}, "seebeck_coefficient_at_that_power_factor_microvolt_per_K": {"300 K": 169, "600 K": 175, "900 K": 184}, "gap_of_these_bands_eV": 1.0}, "ground_state": {"method": "r²SCAN", "program": "dft", "energy_above_hull_meV_per_atom": 24, "magnetic_order": "none"}, "notes_on_the_results": {"notes": ["The undoped crystal's own electrons and holes change the coefficient by 10 μV/K or more up to 10¹⁹ per cm³ at 900 K, and the second set's often at heavier doping and lower temperature too. Those values hang on the gap, and on giving electrons and holes the same relaxation time. r²SCAN usually makes a gap too narrow. HSE06 gives these bands a gap of 1.97 eV.", "The bands have a gap of 1.00 eV, against a gap of 1.02 eV without spin–orbit coupling.", "Within 0.3 eV of their top, the valence bands have maxima at the zone-boundary point k = (0.5, 0.5, 0.5) (one valley), at Γ (one valley, 0.20 eV lower) and at the zone-boundary point k = (0, 1, 0) (one valley, 0.26 eV lower). Here k is in the reciprocal axes of the conventional cell. Valleys with a barrier of under 15 meV between them count as one.", "The undoped values hang on the gap, and the coefficient above all on the assumption that electrons and holes have the same relaxation time. At 600 K they hold only for a perfect crystal, since a real one's defects can outnumber so few carriers. At 600 K the coefficient can be tens of μV/K off, since the sums count no state over 18 kT from the Fermi level. At 300 K the gap is too wide for the sums to give them.", "The values without an axis are for grains of all orientations side by side. It can conduct under 5% as well along b as it does at best, so the coefficient there is of little use, and a few carriers of the other sign can set it."]}, "run_times": {"this_property": ["r²SCAN+SOC single point with band energies, 2 runs (12 atoms, 60 k-points): 27 s (bands at 52 k-points) and 61 s (bands at 180 k-points) on 16 vCPUs (Intel Xeon).", "BoltzTraP2, band interpolation and Boltzmann transport (12 atoms, 18 bands, 192 irreducible k-points): 7 s on 4 vCPUs (AMD EPYC).", "BoltzTraP2, band interpolation and search for valleys (12 atoms, 18 bands, 192 irreducible k-points): 3 s on 4 vCPUs (AMD EPYC).", "Together these used 24 vCPU-minutes."]}}